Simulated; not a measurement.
{"formula": "UN", "space_group": "R-3m", "property": "band gap", "method": {"name": "HSE06, without phonons or spin–orbit coupling", "program": "dft", "known_error": "In our tests HSE06 left no gap in two magnets that are measured to have one of about 1 eV or more."}, "notes": ["The calculation keeps the crystal's symmetry, so it could miss a gap that needs orbitals or charges to order, or atoms to pair.", "The remaining notes are on the crystal's structure and ground state.", "DFT can miss strong correlation in the 5f bands of uranium, so the real states at the Fermi level may be quite different.", "r²SCAN can give a metal moments that are too large, or that the real one lacks, and can choose the wrong order."], "caution": "Some of these results are doubtful; see the notes after them.", "structure": {"cell": {"a": 3.412, "c": 8.805}, "sites": [["U", "3a", 0, 0, 0], ["N", "3b", 0, 0, 0.5]], "relaxed_in": "r²SCAN", "starting_structure": "a measured one from the Crystallography Open Database"}, "values": {"band_gap_eV": 0.0}, "measured": ["Measured on UN (Fm-3m): band gap 0 eV (a metal, no gap)."], "ground_state": {"method": "r²SCAN", "program": "dft", "energy_above_hull_meV_per_atom": 0, "band_gap_eV": 0.0, "band_gap_with_spin_orbit_eV": 0.0, "magnetic_order": "antiferromagnetic"}, "notes_on_the_results": {"notes": ["HSE06's state is the lower of two that were found with the d or f orbitals filled differently, by 31 meV per atom.", "The remaining notes are on the crystal's structure and ground state.", "The crystal's relaxation began in space group Fm-3m with 2 atoms in the primitive cell, and didn't keep that symmetry.", "A partly filled 5f shell has several states in r²SCAN, and a calculation can end in one that is up to 0.1 eV per atom above the lowest, with another gap and another ranking of the magnetic orders. In our tests, r²SCAN's volumes for metals with moments on uranium ran from 4% too small to 7% too large. An order of the 5f electrons can distort a crystal far more here than it really does: in our tests it strained a cubic one by 3.5%. In our tests against measurement, r²SCAN bound U₂N₃ too strongly, by 0.12 to 0.15 eV per atom, though it had UN's formation energy right.", "The ground state's moments on uranium are the spins alone, without the orbital moments that spin–orbit coupling brings. The real moments on uranium, and their order, may be quite different, and in many such metals they vanish.", "Against the structure on which the magnetic orders were first compared, the lowest one's relaxation strains the crystal by up to 4.0%.", "Spin–orbit coupling takes the ground state's density of states at the Fermi level from 0.60 to 0.73 per eV per atom."]}, "run_times": {"this_property": ["HSE06 single point with band energies, 4 runs (4 atoms, 256 k-points, bands at 5 k-points, spin-polarised): 69 s to 20 min each on 16 vCPUs, summing to 42 min.", "PBEsol+U single point, 7 runs (4 atoms, 49 k-points, spin-polarised): 3 to 8 s each on 4 vCPUs (AMD EPYC), summing to 37 s.", "PBEsol+U search for the lowest filling of the orbitals (4 atoms, 49 k-points, spin-polarised, light settings): 18 s on 4 vCPUs (AMD EPYC).", "Together these used 11 vCPU-hours."]}}